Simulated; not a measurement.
{"formula": "K3ReS4", "space_group": "Cmc2_1", "property": "band gap", "method": {"name": "HSE06, without phonons or spin–orbit coupling", "program": "dft", "known_error": "In our one test on a magnet of a 4d or 5d metal HSE06's gap was about 2 eV wider than the measured one, and in 44 magnetic insulators of 3d metals it missed by 0.7 eV on average."}, "notes": ["Spin–orbit coupling, which is left out, may change this gap.", "Coordinates of k are in the reciprocal axes of the conventional cell.", "The remaining notes are on the crystal's structure and ground state.", "The magnetic orders were compared without spin–orbit coupling, which is strong on Re, and can change which is lowest.", "r²SCAN+rVV10 can choose the wrong magnetic order, or give one to a crystal that really has none."], "values": {"band_gap_eV": 1.73, "gap_type": "indirect", "valence_top_at": "zone-boundary point k = (0, 1, 0.5)", "conduction_bottom_at": "zone-boundary point k = (0.5, 0.5, 0)", "least_direct_gap_eV": 1.82, "least_direct_gap_at": "zone-boundary point k = (0.5, 0.5, 0)", "band_gap_with_spin_orbit_eV": null}, "structure": {"cell": {"a": 10.431, "b": 11.22, "c": 7.547}, "sites": [["K", "4a", 0, 0.1948, 0], ["K", "8b", 0.2186, 0.4647, 0.0074], ["Re", "4a", 0, 0.2562, 0.5005], ["S", "4a", 0, 0.0776, 0.3717], ["S", "4a", 0, 0.3994, 0.2963], ["S", "8b", 0.1731, 0.2747, 0.6694]], "relaxed_in": "r²SCAN+rVV10", "starting_structure": "a calculated one from the Open Quantum Materials Database"}, "ground_state": {"method": "r²SCAN+rVV10", "program": "dft", "energy_above_hull_meV_per_atom": 27, "band_gap_eV": 0.99, "band_gap_with_spin_orbit_eV": 0.88, "magnetic_order": "antiferromagnetic"}, "notes_on_the_results": {"notes": ["HSE06 with spin–orbit coupling isn't set up here for magnets. The change that the coupling makes in r²SCAN+rVV10 would leave a gap of 1.62 eV, but what it does to this partly filled shell there needn't hold in HSE06."]}, "run_times": {"this_property": ["HSE06 single point with band energies (16 atoms, 3×3×3 k-mesh, bands at 5 k-points, spin-polarised): 4.6 min on 16 vCPUs (Intel Xeon)."]}}